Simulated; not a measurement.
{"formula": "Rh4PdPt5", "space_group": "P4/mmm", "property": "magnetic moments under pressure", "method": {"name": "r²SCAN, from cells of slightly less and more volume with the shape and atoms relaxed, at 0 K", "program": "dft", "known_error": "In our tests of r²SCAN on three strongly magnetic metals, the net moment's fall with pressure was within 12% of the measured one in two of them, but three times too small in YFe₂, and in 29 crystals whose d ln m/d ln V was 1 or more, another meta-GGA found no magnetic order in half, and typically differed by a factor of two in the rest."}, "notes": ["The values leave out spin–orbit coupling.", "The remaining notes are on the crystal's structure and ground state.", "The magnetic orders were compared without spin–orbit coupling, which is strong on Rh, and can change which is lowest.", "r²SCAN can give a metal moments that are too large, or that the real one lacks, and can choose the wrong order."], "caution": "The crystal's structure or ground state is in some doubt; see the notes after the results.", "values": {"log_moment_slope_with_log_volume": 7.13, "hydrostatic_bulk_modulus_GPa": 242}, "structure": {"cell": {"a": 2.742, "c": 19.541}, "sites": [["Rh", "2g", 0, 0, 0.2018], ["Rh", "2g", 0, 0, 0.3999], ["Pd", "1a", 0, 0, 0], ["Pt", "1d", 0.5, 0.5, 0.5], ["Pt", "2h", 0.5, 0.5, 0.1036], ["Pt", "2h", 0.5, 0.5, 0.3009]], "relaxed_in": "r²SCAN", "starting_structure": "a calculated one from the Alexandria database"}, "ground_state": {"method": "r²SCAN", "program": "dft", "energy_above_hull_meV_per_atom": 3, "magnetic_order": "ferrimagnetic", "kind_of_order_is_decided_in_this_method": false}, "notes_on_the_results": {"notes": ["With 2% less and more volume (steps of 0.02 in ln V), and the shape and atoms relaxed, in the same magnetic order, the pressure changes by +5.10 and −4.57 GPa, which is a bulk modulus of 242 GPa. Each 1% of volume changes a by 0.30% and c by 0.39%.", "The integral of the spin density's size, which is 0.46 μB per atom, changes by −15.26% when squeezed and by +13.27% when stretched, so d ln m/d ln V is 7.13. The net moment changes by +0.074 and −0.027 μB per formula unit.", "The remaining notes are on the crystal's structure and ground state.", "The magnetic order is undecided, since the lowest states are too close to rank with confidence."]}, "run_times": {"this_property": ["r²SCAN relaxation in a fixed cell, 7 runs (10 atoms, 676 k-points, spin-polarised): from 21 s to 27 s (both of those: 3 steps) on 16 vCPUs (AMD EPYC), summing to 2.8 min."]}}